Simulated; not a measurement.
{"formula": "Sr4RuNbO8", "space_group": "Cmmm", "property": "refractive index and optical absorption", "method": {"name": "r²SCAN by independent particles, moved to HSE06's gap, without excitons, local fields, phonons or spin–orbit coupling", "program": "dft", "known_error": "We have no test on magnets, and in our tests on 54 other crystals with direct gaps over 1.2 eV, it missed the refractive index measured below the gap by 3% on average."}, "notes": ["The onsets share the error of HSE06's gap. In our one test on a magnet of a 4d or 5d metal HSE06's gap was about 2 eV wider than the measured one, and in 44 magnetic insulators of 3d metals it missed by 0.7 eV on average.", "The remaining notes are on the crystal's structure and ground state.", "r²SCAN can choose the wrong magnetic order, or give one to a crystal that really has none."], "caution": "Some of these results are doubtful; see the notes after them.", "structure": {"cell": {"a": 5.64, "b": 12.631, "c": 5.565}, "sites": [["Sr", "4i", 0, 0.3532, 0], ["Sr", "4j", 0, 0.1437, 0.5], ["Ru", "2a", 0, 0, 0], ["Nb", "2c", 0.5, 0, 0.5], ["O", "4i", 0, 0.163, 0], ["O", "4j", 0, 0.3387, 0.5], ["O", "8o", 0.2545, 0, 0.2529]], "relaxed_in": "r²SCAN", "starting_structure": "a calculated one, made by putting other elements into a structure from the Materials Project or the Crystallography Open Database and relaxing it with the learned potential PET-OMat"}, "values": {"refractive_index_at_long_wavelengths": 2.18, "electronic_permittivity": 4.76, "refractive_index_at_589_nm": 2.03, "refractive_index_at_589_nm_by_polarisation": {"along a": 1.92, "along b": 2.18, "along c": 1.97}, "birefringence_at_long_wavelengths": 0.12, "birefringence_at_589_nm": 0.258, "abbe_number": null, "onset_of_direct_absorption_at_1_per_μm_eV": 1.96, "onset_above_band_gap_eV": 0.45, "onset_of_direct_absorption_at_10_per_μm_eV": 2.03, "direct_absorption_at_589_nm_per_μm": 1.0, "efficiency_of_an_ideal_solar_cell_0.5_μm_thick_by_direct_absorption_percent": 8.0}, "ground_state": {"method": "r²SCAN", "program": "dft", "energy_above_hull_meV_per_atom": 13, "magnetic_order": "antiferromagnetic"}, "notes_on_the_results": {"notes": ["Every transition is moved up by 1.43 eV, which makes the least direct gap 1.63 eV, as in HSE06. The band gap in HSE06 is 1.51 eV, and without phonons nothing is absorbed between the two.", "The transition across r²SCAN's least direct gap is forbidden or nearly so: its Kane energy 2|p|²/m is under 0.01 eV. No transition at that point up to 3.0 eV higher has a mean Kane energy of 1 eV.", "Direct absorption that is under 1 per μm, but can still matter in a thick piece, begins at the least direct gap of 1.63 eV.", "Some polarisation reaches 1 per μm at 1.95 eV, and each has done so by 2.37 eV. But they don't all reach it at once until 3.27 eV. By axis, it is first reached at 1.96 eV along a, 2.36 eV along b and 1.95 eV along c.", "Up to 9 eV, the mean ε₂, smoothed, has 5 peaks, of which the lowest in energy and the most prominent are 0.76 at 2.0 eV, 4.7 at 3.7 eV, 5.9 at 7.3 eV and 5.0 at 8.5 eV.", "Light of 589 nm lies above the direct gap, so the index there is the real part of a complex one, which we haven't tested and which can change fast with the wavelength. The mean index doesn't rise from 656 nm to 486, where it is 2.36 and 2.33, so it has no Abbe number.", "Sunlight (AM1.5G) offers 28.7 mA/cm² above the band gap of 1.51 eV, of which a film 500 nm thick on a mirror, with no reflection at its front, absorbs 7.4 by direct transitions. With only the radiative loss of a perfect absorber with that gap, a film's efficiency would be 8.0%. That is as uncertain as the absorption near the edge.", "The shift exceeds the gap that it corrects, so the strength of the absorption near the edge is uncertain. Where that absorption is strong, the index is uncertain too, even at long wavelengths. In a magnet one shift for all transitions is crude, and those within an ion's own shell, which colour many such crystals, are missing.", "HSE06 can hold up moments and open a false gap in a compound of a 4d or 5d metal that is really a metal, as many ruthenates and molybdates are.", "The remaining notes are on the crystal's structure and ground state.", "Without a U, the gap in r²SCAN of a compound with moments on an open d shell can be several times too narrow.", "The ground state leaves out spin–orbit coupling, which is strong on Ru, and can change or remove the moments, and with them the order and any gap."]}, "run_times": {"this_property": ["HSE06 single point with band energies (28 atoms, 18 k-points, bands at 6 k-points, spin-polarised): 81 s on 16 vCPUs (AMD EPYC).", "r²SCAN single point with independent-particle optics, 2 runs (28 atoms, 252 k-points, spin-polarised): 1.9 min (1 k-point for the optics, 93 empty bands) and 50 min (145 empty bands) on 16 vCPUs (AMD EPYC).", "Together these used 14 vCPU-hours."]}}